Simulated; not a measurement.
{"formula": "V2RhIr3", "space_group": "Cmmm", "property": "electric field gradients and quadrupole couplings", "method": {"name": "r²SCAN", "program": "dft", "known_error": "These runs use the DFT code's usual PAW data, as the ground state did."}, "notes": ["The gradients are for atoms at rest. Vzz is the tensor's principal value of largest size. A coupling is the size of eQVzz/h, for the isotope's tabulated quadrupole moment Q (Stone, IAEA, INDC(NDS)-0833, 2021). A site's number counts its element's sites in the structure's order.", "Spin–orbit coupling is left out, which can move the gradients at and beside Ir. In our tests it moved some heavy elements' by next to nothing, and Bi's in Bi₂Se₃ by over half.", "The gradients are those of the magnetic state, whose order, uneven filling of the orbitals or slight distortion can give a site a gradient or an asymmetry that the structure's symmetry forbids. Where it makes a site's atoms differ, the largest is given. An NQR line leaves out the hyperfine field of that order, which would split it.", "The remaining notes are on the crystal's structure and ground state.", "r²SCAN can give a metal moments that are too large, or that the real one lacks, and can choose the wrong order."], "caution": "Some of these results are doubtful; see the notes after them.", "structure": {"cell": {"a": 3.832, "b": 11.553, "c": 3.721}, "sites": [["V", "4i", 0, 0.3386, 0], ["Rh", "2a", 0, 0, 0], ["Ir", "2c", 0.5, 0, 0.5], ["Ir", "4j", 0, 0.1675, 0.5]], "relaxed_in": "r²SCAN", "starting_structure": "a calculated one from the Alexandria database"}, "values": {"sites": {"V": {"Vzz_1e21_V_per_m2": -0.69, "asymmetry": 0.23, "isotope": "51V", "quadrupole_coupling_size_MHz": 0.867, "highest_NQR_line_MHz": 0.185}, "Rh": {"Vzz_1e21_V_per_m2": -0.85, "asymmetry": 0.54}, "Ir1": {"Vzz_1e21_V_per_m2": -6.11, "asymmetry": 0.25, "Vzz_axis": "along a", "isotope": "191Ir", "quadrupole_coupling_size_MHz": 121, "highest_NQR_line_MHz": 60.9}, "Ir2": {"Vzz_1e21_V_per_m2": 5.86, "asymmetry": 0.48, "Vzz_axis": "along c", "isotope": "191Ir", "quadrupole_coupling_size_MHz": 116, "highest_NQR_line_MHz": 59.9}}}, "ground_state": {"method": "r²SCAN", "program": "dft", "energy_above_hull_meV_per_atom": 25, "magnetic_order": "ferromagnetic"}, "notes_on_the_results": {"notes": ["By Löwdin's projections in the DFT code, Ir1's d orbitals hold 7.92 electrons, and dxy + dx²−y² − (dxz + dyz)/2 − dz² is +0.04, with z along the axis of Vzz; Ir2's d orbitals hold 7.92 electrons, and dxy + dx²−y² − (dxz + dyz)/2 − dz² is −0.06, with z along the axis of Vzz. These counts move charge from anions to cations, so they compare only between sites with like neighbours, and to about 0.03 electron. A positive imbalance makes Vzz more positive, but uneven p orbitals, which aren't counted, often outweigh it.", "The gradient at Ir1 and Ir2 is less sure than the known error says.", "At V and Rh, a coarser mesh of k-points may change the gradient by up to a quarter, or by 0.04 × 10²¹ V/m² where it is small."]}, "run_times": {"this_property": ["r²SCAN single point with electric field gradients (6 atoms, 4,500 k-points, spin-polarised): 88 s on 16 vCPUs (Intel Xeon).", "r²SCAN single point with electric field gradients on a coarser k-mesh as a check (6 atoms, 2,304 k-points, spin-polarised): 4.4 min on 4 vCPUs (Intel Xeon).", "r²SCAN single point (6 atoms, 1,080 k-points, spin-polarised): 1.8 min on 4 vCPUs (Intel Xeon).", "Together these used 48 vCPU-minutes."]}}